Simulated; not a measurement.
{"material": "amorphous SiO₂/largely crystalline HfO₂ with an oxide layer of 50% Al and 50% Mg, at 3.6×10¹⁴ cations/cm²", "family": "thinner and thicker dipole layers between amorphous silica and largely crystalline hafnia", "design": {"dopant": "Mg", "codopant": "Al", "share": 50, "cations": 4}, "added_cations_1e14_per_cm2": {"Al": 1.81, "Mg": 1.81}, "method": "Learned potentials made this structure. NEP89 quenched the two films, and PET-MAD relaxed them, and then, with every mass set to 25 u, melted the middle of the stack at 5000 K, held it at 3200 K for 4.5 ps, cooled it to 1400 K in 9 ps and then to 100 K, and relaxed it. r²SCAN at 500 eV (PAW, Γ point, dipole correction) then relaxed it for up to 12 steps, towards 0.12 eV/Å. Atoms tagged 0 stayed where the potentials put them, and those tagged 2 moved as one body. The undoped stacks' and crystalline oxides' values were calculated beforehand in the DFT code, with the same PAW files. A threshold shift is the vacuum step of a blank, which is the same stack with a layer of HfO₂, less this stack's. The blank's layer has as many cations as this one. What HSE06 adds to the blank is taken from a blank with eight. No cell was tested for whether bonds still join the silica to the hafnia.", "check_against_measurements": "At this dose the method failed its check. With La, Al and Y, mean shifts from the blank were 0.165 V off, where predicting no shift gives 0.166, though the three came out in the measured order. From the stack with no layer, which wasn't the check's zero, they were 0.05 V off. The measured values were interpolated or scaled from other doses, and the other elements and quantities are unchecked at this one. Measured with Al alone, in other stacks: +40 mV for each 10¹⁴/cm² (Suarez-Segovia et al., IEEE Electron Device Letters), and +0.12 V for 0.56 nm of its oxide (Zheng et al., IEEE Transactions on Electron Devices, 2022). Measured with Mg alone, in other stacks: −0.2 V (Ritzenthaler et al., ICICDT 2015) and −0.5 V (Sato et al., VLSI Symposium 2008), both at unknown doses.", "limits": "There is no silicon channel, gate metal or fixed charge, and the layer was put at the interface by hand. The potentials have no explicit long-range electrostatics. PET-MAD's energies favour large dipoles more than r²SCAN's do, so it probably exaggerates differences between layers. The slab's free faces can set its gap. The melt's height is fixed by an assumed volume for each oxide, which the added thickness mostly repeats.", "note": "This is one small glass. Its step scatters from glass to glass by 0.6 to 1.2 V, depending on the layer, so only the mean of many is a prediction. A state's shares are as the DFT code divides it among the atoms, and another division would give other shares.", "zero_of_the_shifts": "The blank only adds HfO₂ to HfO₂, which should shift nothing, yet its vacuum step lies 0.21 ± 0.05 V from that of the stack with no layer, for an unknown cause. So the zero of these shifts is unsure by about that much, and those from the blank were mostly more negative than the measured ones. This layer's mean shift is negative from the blank and positive from the stack with no layer, so the calculation doesn't show which way it moves a threshold.", "threshold_shift_of_all_cells_V": {"mean": -0.054, "standard_error": 0.075, "cells": 126, "mean_from_the_stack_with_no_layer": 0.156}, "r2SCAN": {"vacuum_step_hafnia_less_silica_eV": -1.176, "slab_gap_eV": 4.35, "highest_filled_state_shares": {"O": 0.96, "Si": 0.0, "Hf": 0.04, "Al": 0.0, "Mg": 0.0}, "lowest_empty_state_shares": {"O": 0.49, "Si": 0.02, "Hf": 0.45, "Al": 0.01, "Mg": 0.03}, "threshold_shift_V": -0.616, "largest_force_left_eV_per_angstrom": 0.167, "dopants": {"Al": {"effective_coordination_number": 3.85, "oxygen_bond_angstrom": 1.755, "share_of_its_oxygens_on_Si": 0.75, "share_of_its_oxygens_on_Hf": 0.25}, "Mg": {"effective_coordination_number": 3.71, "oxygen_bond_angstrom": 2.031, "share_of_its_oxygens_on_Si": 0.62, "share_of_its_oxygens_on_Hf": 0.5}}, "Si_O_Si_bridges": 40, "oxygens_on_one_Si": 16, "O_O_bonds": 0}, "structure_from_the_learned_potentials": {"cell_angstrom": [10.5, 10.5, 28.0], "elements": "O Si O O O O O O O O O O O Si Si Si O O Si Si O O O O Si Si O Si Si O Si O Si O O O O Si O Si Si O O O Si O O O O O Si O O O O O O O Si O Si O Si O O Si Si Si Si O O O O Hf O O O Hf O O O Hf O O Hf O O Hf Hf O O Hf O O O O Hf O O O O Hf Hf O Hf O Hf Hf O Hf O O O Hf O O Hf O O Hf O O O Hf Hf O Hf O O O O Hf Hf O O Hf O O O O O Hf O O O Al Mg O O Al Mg O O", "tags": "100110001110111100110010000011100110110001111101011010011110000111001100121121222111221122211111122121222221211212221121221121112212211221112221111111111", "positions_angstrom": [[7.303, 2.202, 18.937], [8.002, 7.991, 6.336], [7.133, 3.147, 7.707], [7.912, 6.634, 9.796], [0.813, 5.016, 10.191], [8.863, 3.274, 5.8], [6.727, 7.056, 5.95], [1.797, 2.548, 8.786], [2.44, 6.753, 11.097], [3.919, 4.462, 15.16], [5.072, 3.86, 12.863], [3.029, 1.208, 6.872], [2.611, 8.188, 13.209], [1.202, 9.036, 16.468], [9.764, 3.955, 13.868], [4.899, 5.066, 14.005], [7.755, 9.486, 5.675], [6.931, 1.698, 5.451], [3.843, 3.078, 12.044], [4.191, 7.997, 12.867], [6.109, 5.636, 8.083], [7.339, 0.576, 7.811], [8.953, 5.059, 11.477], [2.779, 5.827, 8.688], [5.842, 5.8, 6.496], [6.678, 1.872, 8.578], [9.803, 2.257, 8.255], [6.895, 0.259, 6.252], [4.877, 9.059, 9.82], [9.427, 4.309, 17.817], [1.559, 7.772, 12.029], [10.271, 7.116, 8.468], [10.006, 3.238, 6.937], [10.292, 2.738, 10.7], [4.644, 1.859, 11.298], [5.298, 10.439, 6.254], [5.976, 5.265, 10.713], [6.035, 1.082, 11.093], [10.113, 4.796, 7.383], [2.876, 5.554, 7.088], [8.895, 7.682, 9.126], [6.983, 2.104, 10.175], [8.586, 2.994, 13.145], [5.935, 10.232, 10.238], [10.36, 9.908, 10.777], [9.601, 0.286, 11.866], [8.03, 8.326, 7.921], [3.148, 4.143, 11.007], [1.516, 6.285, 6.503], [4.6, 0.599, 15.055], [10.376, 4.262, 11.24], [4.183, 9.732, 8.42], [6.895, 0.766, 12.418], [0.881, 2.665, 6.288], [4.234, 6.1, 6.365], [9.305, 8.806, 10.212], [5.195, 8.801, 13.867], [4.325, 8.67, 11.346], [2.39, 5.399, 10.224], [3.01, 3.944, 6.895], [10.464, 6.344, 7.044], [6.355, 4.455, 5.68], [4.367, 0.51, 7.458], [0.448, 4.161, 12.754], [0.445, 0.398, 9.631], [6.333, 6.264, 9.549], [2.219, 2.569, 7.206], [7.271, 3.165, 6.095], [0.385, 1.977, 9.394], [5.534, 7.681, 9.382], [9.401, 7.14, 6.038], [5.075, 1.674, 8.36], [10.104, 9.2, 16.235], [9.161, 10.162, 22.122], [5.648, 2.714, 16.977], [8.56, 0.376, 14.304], [5.661, 8.698, 20.728], [7.599, 3.288, 17.4], [2.161, 0.921, 20.542], [2.162, 3.446, 20.73], [7.412, 0.955, 22.497], [8.981, 6.268, 18.346], [1.906, 7.578, 16.614], [6.73, 0.017, 17.171], [7.41, 7.579, 21.018], [3.91, 6.206, 22.489], [5.641, 7.447, 16.522], [3.762, 3.673, 16.966], [2.162, 10.163, 22.123], [3.912, 9.014, 22.549], [9.159, 0.915, 20.538], [5.577, 1.138, 18.416], [3.861, 2.247, 18.832], [6.358, 5.277, 14.654], [1.39, 9.745, 17.923], [7.425, 7.48, 18.922], [7.411, 6.919, 15.135], [3.912, 0.956, 22.493], [2.162, 8.696, 20.731], [7.244, 9.009, 15.338], [5.662, 6.172, 20.536], [2.229, 6.439, 18.235], [3.911, 2.331, 21.022], [9.161, 3.441, 20.733], [5.662, 4.915, 22.118], [7.408, 3.765, 22.548], [3.91, 7.582, 21.02], [8.598, 10.438, 16.155], [7.41, 9.013, 22.545], [2.821, 1.119, 14.74], [3.86, 7.528, 18.909], [0.413, 3.762, 22.548], [8.994, 1.872, 16.759], [5.662, 10.164, 22.122], [9.163, 8.692, 20.73], [0.409, 6.204, 22.498], [2.313, 0.822, 18.458], [4.191, 10.328, 17.693], [9.165, 6.165, 20.537], [0.345, 3.146, 17.073], [2.156, 6.17, 20.539], [3.912, 3.765, 22.548], [1.804, 4.548, 17.405], [5.333, 9.452, 16.027], [0.411, 7.576, 21.023], [4.141, 5.207, 18.071], [5.636, 6.586, 18.37], [1.197, 9.16, 11.284], [0.412, 9.012, 22.549], [7.411, 6.206, 22.489], [1.916, 9.978, 15.317], [2.161, 4.914, 22.121], [7.41, 2.328, 21.023], [9.043, 5.398, 14.138], [2.356, 2.045, 16.515], [0.412, 2.327, 21.022], [5.661, 3.448, 20.727], [0.202, 7.113, 12.514], [7.021, 5.111, 17.968], [0.352, 6.98, 18.82], [5.664, 0.922, 20.541], [9.162, 4.913, 22.122], [0.409, 0.953, 22.493], [8.76, 6.793, 16.488], [4.471, 6.402, 13.178], [8.59, 1.264, 12.84], [7.114, 4.18, 11.777], [7.9, 7.561, 13.216], [0.74, 2.056, 18.722], [9.147, 6.452, 12.681], [7.149, 9.423, 13.376], [2.884, 2.314, 13.113], [0.004, 3.291, 15.112]]}, "structure_after_r2SCAN": {"cell_angstrom": [10.5, 10.5, 28.0], "elements": "O Si O O O O O O O O O O O Si Si Si O O Si Si O O O O Si Si O Si Si O Si O Si O O O O Si O Si Si O O O Si O O O O O Si O O O O O O O Si O Si O Si O O Si Si Si Si O O O O Hf O O O Hf O O O Hf O O Hf O O Hf Hf O O Hf O O O O Hf O O O O Hf Hf O Hf O Hf Hf O Hf O O O Hf O O Hf O O Hf O O O Hf Hf O Hf O O O O Hf Hf O O Hf O O O O O Hf O O O Al Mg O O Al Mg O O", "tags": "100110001110111100110010000011100110110001111101011010011110000111001100121121222111221122211111122121222221211212221121221121112212211221112221111111111", "positions_angstrom": [[6.925, 2.81, 18.713], [8.002, 7.991, 6.336], [7.133, 3.147, 7.707], [7.94, 6.591, 9.766], [0.791, 5.044, 10.128], [8.863, 3.274, 5.8], [6.727, 7.056, 5.95], [1.797, 2.548, 8.786], [2.374, 6.702, 11.185], [3.576, 4.776, 14.992], [4.952, 3.904, 12.917], [3.029, 1.208, 6.872], [2.611, 8.204, 13.241], [0.694, 9.417, 16.431], [9.896, 3.795, 13.772], [4.786, 5.154, 13.978], [7.755, 9.486, 5.675], [6.931, 1.698, 5.451], [3.783, 3.126, 12.021], [4.168, 8.086, 12.797], [6.109, 5.636, 8.083], [7.339, 0.576, 7.811], [9.001, 5.149, 11.595], [2.779, 5.827, 8.688], [5.842, 5.8, 6.496], [6.678, 1.872, 8.578], [9.803, 2.257, 8.255], [6.895, 0.259, 6.252], [4.867, 9.07, 9.807], [9.033, 4.776, 17.577], [1.515, 7.745, 12.117], [10.271, 7.116, 8.468], [10.006, 3.238, 6.937], [10.248, 2.795, 10.661], [4.642, 1.904, 11.336], [5.298, 10.439, 6.254], [6.017, 5.215, 10.689], [6.007, 1.107, 11.1], [10.113, 4.796, 7.383], [2.876, 5.554, 7.088], [8.895, 7.682, 9.126], [6.971, 2.124, 10.174], [8.664, 2.963, 12.997], [5.908, 10.249, 10.26], [10.382, 9.883, 10.75], [9.656, 0.262, 11.857], [8.03, 8.326, 7.921], [3.17, 4.166, 10.916], [1.516, 6.285, 6.503], [3.87, 0.658, 14.902], [10.38, 4.323, 11.217], [4.183, 9.732, 8.42], [6.911, 0.796, 12.394], [0.881, 2.665, 6.288], [4.234, 6.1, 6.365], [9.282, 8.834, 10.181], [5.205, 8.914, 13.734], [4.189, 8.711, 11.261], [2.368, 5.416, 10.213], [3.01, 3.944, 6.895], [10.464, 6.344, 7.044], [6.355, 4.455, 5.68], [4.367, 0.51, 7.458], [0.553, 4.15, 12.676], [0.479, 0.415, 9.646], [6.352, 6.254, 9.551], [2.219, 2.569, 7.206], [7.271, 3.165, 6.095], [0.384, 1.992, 9.399], [5.579, 7.693, 9.436], [9.401, 7.14, 6.038], [5.075, 1.674, 8.36], [9.575, 9.517, 16.594], [8.761, 10.697, 21.953], [5.217, 3.168, 16.772], [8.596, 0.422, 14.263], [5.26, 9.234, 20.559], [7.158, 3.852, 17.082], [1.761, 1.457, 20.373], [1.762, 3.982, 20.561], [7.011, 1.491, 22.328], [8.579, 6.732, 18.171], [1.441, 7.973, 16.465], [6.343, 0.584, 16.988], [7.01, 8.115, 20.849], [3.509, 6.742, 22.32], [5.142, 7.89, 16.407], [3.332, 4.092, 16.83], [1.761, 10.699, 21.954], [3.512, 9.549, 22.38], [8.759, 1.451, 20.37], [5.234, 1.698, 18.264], [3.495, 2.77, 18.705], [6.16, 5.339, 14.859], [1.152, 10.159, 17.804], [7.019, 7.977, 18.738], [6.799, 7.296, 15.137], [3.511, 1.491, 22.324], [1.761, 9.232, 20.562], [6.925, 9.419, 15.35], [5.262, 6.708, 20.368], [1.819, 6.855, 18.072], [3.511, 2.866, 20.853], [8.761, 3.977, 20.564], [5.261, 5.451, 21.949], [7.008, 4.301, 22.379], [3.509, 8.118, 20.851], [8.243, 10.849, 16.13], [7.01, 9.549, 22.376], [2.131, 1.457, 14.634], [3.433, 7.99, 18.748], [0.012, 4.298, 22.379], [8.562, 2.417, 16.456], [5.262, 10.7, 21.953], [8.762, 9.228, 20.561], [0.008, 6.739, 22.329], [2.004, 1.27, 18.313], [3.879, 10.806, 17.645], [8.764, 6.701, 20.368], [-0.071, 3.516, 16.91], [1.755, 6.706, 20.37], [3.511, 4.301, 22.379], [1.382, 4.961, 17.186], [4.969, 9.917, 15.963], [0.01, 8.112, 20.854], [3.724, 5.655, 17.915], [5.206, 7.03, 18.269], [1.172, 9.071, 11.255], [0.011, 9.548, 22.38], [7.01, 6.742, 22.32], [1.111, 10.356, 15.146], [1.76, 5.45, 21.952], [7.01, 2.864, 20.854], [9.243, 5.162, 14.312], [2.09, 2.373, 16.482], [0.011, 2.863, 20.853], [5.261, 3.983, 20.558], [0.171, 7.146, 12.71], [6.616, 5.592, 17.879], [-0.053, 7.422, 18.656], [5.263, 1.457, 20.372], [8.761, 5.449, 21.953], [0.009, 1.489, 22.324], [8.289, 7.116, 16.268], [4.598, 6.521, 13.106], [8.622, 1.242, 12.772], [7.269, 4.126, 11.59], [7.828, 7.535, 13.374], [0.339, 2.51, 18.526], [9.164, 6.405, 13.023], [7.162, 9.51, 13.361], [2.673, 2.416, 12.949], [0.203, 2.926, 14.882]]}, "run_times": ["melt and quench of 2 cells with the learned potential PET-MAD, 64 runs (153 atoms): 1,910 to 5,342 s each on 4 vCPUs (AMD EPYC, Intel Xeon).", "r²SCAN relaxation, 128 runs (153 atoms): 105 to 599 s each on 16 vCPUs (AMD EPYC, Intel Xeon).", "HSE06 single point, 3 runs (153 atoms): 315 to 392 s each on 16 vCPUs (AMD EPYC)."]}